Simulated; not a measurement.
{"formula": "Y6Te3Se2S", "space_group": "C2/m", "property": "orbital make-up of the electronic states", "method": {"name": "r²SCAN+rVV10, with Löwdin's projections of the states", "program": "our DFT code", "known_error": "In our tests on 61 crystals, our DFT code and VASP agreed within 0.05 eV on a centre and 1 point on a share nine times in ten, but another choice of orbitals often changes a share by 10 to 60% of itself, and typically moves a centre by 0.1 eV, or by 0.3 for an early metal's d and 0.7 for a metal's p."}, "notes": ["Our DFT code projects the states on free atoms' orbitals, made orthogonal by Löwdin's method, and our own script averages over energy, so counts and shares are approximate.", "A shell's centre is the mean energy of the middle 80% of its filled states, over all its element's atoms, and its marks are the means around their 10% and 90% points. Its count includes its share of the bonds, so a formally empty shell has one too.", "Energies are from the Fermi level, and states are counted down to −17 eV. A shell may have gaps between its marks, so its centre is a mean and needn't be a level. Weight in a distant band can pull a mark far out, and the centre too.", "Densities of states are of both spins, and are converged to about 5%, except beside narrow peaks and in dips. Those at the Fermi level are averaged over about 0.1 eV, so beside a steep edge they take in its tail.", "The rest of the states lies in shells that aren't named, such as most elements' outer s, or in no orbital, as between the atoms. Most metals' empty p shells aren't projected on, so their neighbours' counts and shares take in part of that weight.", "The d shell of Y is wide enough to take in part of the neighbours' states, so its weight in the filled states and at the Fermi level can be too high.", "These states are calculated without spin–orbit coupling, which would split Se 4p and Te 5p."], "values": {"filled_shells": {"Y 4d": {"electrons_per_atom": 2.2, "centre_eV": null, "lower_mark_eV": null, "upper_mark_eV": -0.4}, "Te 5s": {"electrons_per_atom": 1.6, "centre_eV": -12.64, "lower_mark_eV": -13.0, "upper_mark_eV": -12.2}, "Te 5p": {"electrons_per_atom": 4.6, "centre_eV": -4.23, "lower_mark_eV": -5.7, "upper_mark_eV": -3.1}, "Se 4p": {"electrons_per_atom": 4.6, "centre_eV": -5.26, "lower_mark_eV": -6.3, "upper_mark_eV": -4.1}, "S 3p": {"electrons_per_atom": 4.5, "centre_eV": -5.78, "lower_mark_eV": -6.4, "upper_mark_eV": -4.9}}, "states_at_the_fermi_level_per_eV_per_atom": 0.3, "mean_states_per_eV_per_atom_in_ranges_from_the_fermi_level": {"−1.5 to 0 eV": 0.32, "−0.3 to 0 eV": 0.33, "0 to 0.3 eV": 0.3, "0 to 1.5 eV": 0.63}, "shares_at_the_fermi_level_percent": {"Y 4d": 84, "Te 5p": 5, "Se 4p": 2, "S 3p": 1, "the rest": 8}, "states_at_the_fermi_level_per_eV_per_atom_of_its_element": {"Y 4d": 0.51, "Te 5s": 0.005, "Te 5p": 0.058, "Se 4p": 0.029, "S 3p": 0.023}}, "structure": {"cell": {"a": 7.178, "b": 12.472, "c": 7.317, "beta": 109.07}, "sites": [["Y", "4i", 0.2582, 0, 0.7151], ["Y", "8j", 0.2259, 0.3431, 0.7096], ["Te", "2a", 0, 0, 0], ["Te", "4g", 0, 0.3279, 0], ["Se", "4h", 0, 0.1657, 0.5], ["S", "2d", 0, 0.5, 0.5]], "relaxed_in": "r²SCAN+rVV10", "starting_structure": "a calculated one from the Alexandria database"}, "ground_state": {"method": "r²SCAN+rVV10", "program": "our DFT code", "energy_above_hull_meV_per_atom": 35, "magnetic_order": "none"}, "notes_on_the_results": {"notes": ["Part of Y 4d lies far down, among the s bands, which pull its lower mark down to −9.9 eV, and can pull its centre too, which comes out at −3.45 eV, so neither is given as a value.", "Within 1.5 eV of the Fermi level the density of states, per eV and atom and averaged over about 0.1 eV, is highest (0.99) at the upper end of that range. Within 1.5 eV of the Fermi level it is lowest (0.12) at the lower end of that range."]}, "run_times": {"this_property": ["Our DFT code, r²SCAN+rVV10 single point with density of states (12 atoms, 180 k-points, 1,210-point k-mesh for the density of states): 53 s on 16 vCPUs (AMD EPYC)."]}}